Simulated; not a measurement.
{"formula": "La2MgCu3Zn4", "space_group": "P-4m2", "property": "electric field gradients and quadrupole couplings", "method": {"name": "r²SCAN", "program": "dft", "known_error": "In our tests on 74 crystals, 83 quadrupole couplings of various elements lay typically 10% from the measured ones, and within 25% four times in five, though small ones can be far off."}, "notes": ["The gradients are for atoms at rest. Vzz is the tensor's principal value of largest size. A coupling is the size of eQVzz/h, for the isotope's tabulated quadrupole moment Q (Stone, IAEA, INDC(NDS)-0833, 2021). A site's number counts its element's sites in the structure's order.", "At La, Mg, Zn1, Zn2 and Zn3, a coarser mesh of k-points may change the gradient by up to a quarter, or by 0.04 × 10²¹ V/m² where it is small."], "structure": {"cell": {"a": 4.12, "c": 11.294}, "sites": [["La", "2g", 0, 0.5, 0.2677], ["Mg", "1a", 0, 0, 0], ["Cu", "1b", 0.5, 0.5, 0], ["Cu", "2g", 0, 0.5, 0.6278], ["Zn", "1c", 0.5, 0.5, 0.5], ["Zn", "1d", 0, 0, 0.5], ["Zn", "2g", 0, 0.5, 0.8521]], "relaxed_in": "r²SCAN", "starting_structure": "a calculated one from the Alexandria database"}, "values": {"sites": {"La": {"Vzz_1e21_V_per_m2": 3.96, "asymmetry": 0.51, "isotope": "139La", "quadrupole_coupling_size_MHz": 19.7, "highest_NQR_line_MHz": 4.11}, "Mg": {"Vzz_1e21_V_per_m2": -0.97, "asymmetry": 0.0, "isotope": "25Mg", "quadrupole_coupling_size_MHz": 4.65, "highest_NQR_line_MHz": 1.39}, "Cu1": {"Vzz_1e21_V_per_m2": -2.66, "asymmetry": 0.0, "Vzz_axis": "along c", "isotope": "63Cu", "quadrupole_coupling_size_MHz": 14.2, "highest_NQR_line_MHz": 7.09}, "Cu2": {"Vzz_1e21_V_per_m2": -2.09, "asymmetry": 0.07, "Vzz_axis": "along c (towards a neighbouring Zn)", "isotope": "63Cu", "quadrupole_coupling_size_MHz": 11.1, "highest_NQR_line_MHz": 5.56}, "Zn1": {"Vzz_1e21_V_per_m2": -2.28, "asymmetry": 0.0, "isotope": "67Zn", "quadrupole_coupling_size_MHz": 6.74, "highest_NQR_line_MHz": 2.02}, "Zn2": {"Vzz_1e21_V_per_m2": -2.38, "asymmetry": 0.0, "isotope": "67Zn", "quadrupole_coupling_size_MHz": 7.01, "highest_NQR_line_MHz": 2.1}, "Zn3": {"Vzz_1e21_V_per_m2": -3.05, "asymmetry": 0.35, "isotope": "67Zn", "quadrupole_coupling_size_MHz": 8.98, "highest_NQR_line_MHz": 2.63}}}, "ground_state": {"method": "r²SCAN", "program": "dft", "energy_above_hull_meV_per_atom": 70, "magnetic_order": "none"}, "notes_on_the_results": {"notes": ["By Löwdin's projections, Cu1's d orbitals hold 9.82 electrons, and dxy + dx²−y² − (dxz + dyz)/2 − dz² is +0.02, with z along the axis of Vzz; Cu2's d orbitals hold 9.76 electrons, and dxy + dx²−y² − (dxz + dyz)/2 − dz² is −0.02, with z along the axis of Vzz. These counts move charge from anions to cations, so they compare only between sites with like neighbours, and to about 0.03 electron. A positive imbalance makes Vzz more positive, but uneven p orbitals, which aren't counted, often outweigh it."]}, "run_times": {"this_property": ["r²SCAN single point with electric field gradients (10 atoms, 1,960 k-points): 37 s on 16 vCPUs (AMD EPYC).", "r²SCAN single point with electric field gradients (10 atoms, 968 k-points): 72 s on 4 vCPUs (AMD EPYC).", "r²SCAN single point (10 atoms, 432 k-points): 50 s on 4 vCPUs (AMD EPYC).", "Together these used 18 vCPU-minutes."]}}